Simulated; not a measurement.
{"formula": "NaNO3", "space_group": "R-3c", "property": "Seebeck coefficient against doping and temperature", "of": {"carriers": "holes"}, "method": {"name": "Boltzmann equation at a constant relaxation time, on HSE06's bands with spin–orbit coupling, as our own script fitted them to its levels and r²SCAN's", "program": "The DFT code and BoltzTraP2 26.3.1", "known_error": "In our only tests with gaps over 1 eV in r²SCAN, on three oxides and TiCoSb, whose gaps reach 2.2 eV, it fell short of all 14 measured coefficients, typically by a third."}, "notes": ["BoltzTraP2 interpolated the bands from 72 k-points that symmetry leaves distinct, and misses further points near the edges by about 1 meV.", "Each mass is that of one parabolic band with as many holes and the same conductivity or Seebeck coefficient.", "While one sign of carrier conducts, the coefficient depends on how the relaxation time changes with energy, and not on its length. The second set of values has scattering in proportion to the density of states, which in doped crystals missed measurements by more, nearly always falling short, and sometimes had the wrong sign.", "Doping only moves the Fermi level in the static crystal's bands, which is crude at 10²¹ per cm³. Phonon drag and polarons are left out, and whether the crystal can be so doped or so heated isn't calculated.", "The remaining notes are on the crystal's structure and ground state.", "The gap in r²SCAN is typically 20 to 30% too narrow, by our tests."], "caution": "Some of these results are doubtful; see the notes after them.", "structure": {"cell": {"a": 5.075, "c": 16.39}, "sites": [["Na", "6b", 0, 0, 0], ["N", "6a", 0, 0, 0.25], ["O", "18e", 0.2466, 0, 0.25]], "relaxed_in": "r²SCAN", "starting_structure": "a measured one from the Crystallography Open Database"}, "values": {"net_doping_per_cm3": [1e+18, 1e+19, 1e+20, 1e+21], "seebeck_coefficient_microvolt_per_K": {"300 K": [884, 686, 487, 288], "600 K": [912, 713, 515, 315], "900 K": [918, 720, 521, 321]}, "seebeck_coefficient_with_scattering_by_density_of_states_microvolt_per_K": {"300 K": [908, 710, 512, 316], "600 K": [954, 756, 557, 358], "900 K": [961, 762, 564, 364]}, "seebeck_coefficient_by_axis_microvolt_per_K": {"a": {"300 K": [884, 686, 487, 288], "600 K": [911, 713, 514, 314], "900 K": [918, 719, 521, 321]}, "c": {"300 K": [901, 703, 505, 305], "600 K": [944, 746, 547, 348], "900 K": [958, 759, 561, 361]}}, "conductivity_over_relaxation_time_1e18_per_ohm_m_s": {"300 K": [0.0033, 0.033, 0.33, 3.3], "600 K": [0.0029, 0.029, 0.29, 2.9], "900 K": [0.0026, 0.026, 0.26, 2.5]}, "conductivity_over_relaxation_time_by_axis_1e18_per_ohm_m_s": {"a": {"300 K": [0.0049, 0.049, 0.49, 4.9], "600 K": [0.0043, 0.043, 0.43, 4.3], "900 K": [0.0038, 0.038, 0.38, 3.8]}, "c": {"300 K": [8.1e-05, 0.00081, 0.0081, 0.081], "600 K": [8.5e-05, 0.00085, 0.0085, 0.086], "900 K": [9e-05, 0.0009, 0.009, 0.09]}}, "fermi_level_below_the_valence_band_top_eV": {"300 K": [-0.22, -0.16, -0.1, -0.03], "600 K": [-0.47, -0.35, -0.23, -0.1], "900 K": [-0.72, -0.54, -0.36, -0.18]}, "conductivity_mass_in_electron_masses": {"300 K": [8.5, 8.5, 8.5, 8.6], "600 K": [9.7, 9.7, 9.7, 9.8], "900 K": [11, 11, 11, 11]}, "seebeck_mass_in_electron_masses": {"300 K": [21, 21, 21, 20], "600 K": [13, 13, 13, 12], "900 K": [8.9, 8.9, 8.9, 8.7]}, "highest_power_factor_over_relaxation_time_1e10_W_per_m_K2_s": {"300 K": 27, "600 K": 29, "900 K": 26}, "doping_at_that_power_factor_per_cm3": {"300 K": 1e+21, "600 K": 1e+21, "900 K": 1e+21}, "seebeck_coefficient_at_that_power_factor_microvolt_per_K": {"300 K": 288, "600 K": 315, "900 K": 321}, "gap_of_these_bands_eV": 5.16}, "ground_state": {"method": "r²SCAN", "program": "dft", "energy_above_hull_meV_per_atom": 0, "magnetic_order": "none"}, "notes_on_the_results": {"notes": ["The holes are so heavy that they may hop rather than move in bands, which the calculation assumes.", "The bands are r²SCAN's, corrected by a fit to HSE06's own levels at 56 k-points. Near the edges the fit misses a point that is left out of it by about 2 meV, on average.", "The bands have a gap of 5.16 eV, against a gap of 3.65 eV in r²SCAN with spin–orbit coupling.", "Within 0.3 eV of their top, the valence bands have maxima at a point near k = (0.33, 0.32, 0.3) (2 valleys) and at a point near k = (0.33, 0.33, 0) (2 valleys). Here k is in the reciprocal axes of the conventional cell. Valleys with a barrier of under 15 meV between them count as one.", "The values without an axis are for grains of all orientations side by side. It can conduct under 5% as well along c as it does at best, so the coefficient there is of little use.", "The highest power factor is sought among the dopings of 10¹⁷ to 10²¹ per cm³ that give the coefficient the carriers' own sign, and leave the Fermi level within 0.5 eV of the gap. At 300, 600 and 900 K it is still rising at one of those limits."]}, "run_times": {"this_property": ["r²SCAN+SOC single point with band energies, 2 runs (10 atoms, 108 k-points): 7 s (bands at 52 k-points) and 9 s (bands at 49 k-points) on 16 vCPUs (AMD EPYC).", "r²SCAN+SOC single point with band energies, 2 runs (10 atoms, 108 k-points): 11 s (bands at 10 k-points) and 12 s (bands at 11 k-points) on 4 vCPUs (AMD EPYC).", "Gaussian-process model of a hybrid's correction to the bands, 3 runs: 1 to 2 s each on 4 vCPUs (Intel Xeon), summing to 4 s.", "HSE06+SOC single point with band energies, 2 runs (10 atoms, 50 k-points, light settings): 42 s (bands at 20 k-points) and 61 s (bands at 26 k-points) on 16 vCPUs (AMD EPYC).", "BoltzTraP2, band interpolation and Boltzmann transport (10 atoms, 6 bands, 72 irreducible k-points): 6 s on 4 vCPUs (Intel Xeon).", "BoltzTraP2, band interpolation and search for valleys (10 atoms, 6 bands, 72 irreducible k-points): 3 s on 4 vCPUs (Intel Xeon).", "Together these used 34 vCPU-minutes."]}}